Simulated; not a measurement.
{"material": "amorphous As₃₀Ge₂₀Sb₂₀Te₃₀", "nominal_atomic_percent": {"As": 30.0, "Ge": 20.0, "Sb": 20.0, "Te": 30.0}, "how_its_cells_were_made": "A learned potential (a NEP) cooled 6 melts of about 100 atoms (starting temperature 1200 K) at 0.7 K/ps, under 0.3 GPa, and another, PET-MAD, annealed them. VASP, in r²SCAN+rVV10 without spin, then relaxed each glass's atoms and volume at 0 K. The melts were cooled under a load, which was chosen to bring six trial glasses near their measured densities. So fast a quench leaves more disorder than a real glass has, and the composition may really crystallise or unmix.", "cell": "Number 5 of 6. One cell's values scatter about the glass's.", "atoms_in_the_cell": {"As": 30, "Ge": 20, "Sb": 20, "Te": 30}, "structure": {"method": "A learned potential's quench, last relaxed in r²SCAN+rVV10 by our DFT code.", "cubic_cell_side_angstrom": 14.575, "positions_angstrom": {"As": [[1.7, 7.95, 11.91], [2.97, 5.39, 14.35], [9.12, 12.37, 11.41], [11.56, 12.15, 11.13], [13.36, 0.68, 4.64], [13.73, 6.68, 13.6], [5.26, 6.98, 10.79], [11.08, 7.01, 10.6], [8.44, 13.23, 9.18], [6.96, 9.68, 8.12], [5.7, 5.95, 6.63], [2.35, 14.15, 4.89], [12.66, 13.09, 3.68], [4.22, 10.52, 5.55], [5.54, 11.47, 9.1], [8.91, 5.76, 11.1], [11.82, 9.73, 11.72], [6.94, 0.6, 9.4], [13.36, 11.9, 0.37], [2.93, 8.87, 7.86], [11.52, 12.8, 7.09], [7.44, 2.66, 4.48], [11.49, 0.74, 10.15], [1.42, 3.5, 14.24], [8.71, 9.57, 9.84], [10.22, 8.09, 8.52], [7.84, 1.92, 11.23], [3.31, 10.55, 9.56], [11.29, 13.15, 14.52], [10.24, 0.0, 8.19]], "Ge": [[3.38, 5.5, 5.83], [5.39, 2.1, 5.75], [10.99, 14.09, 2.21], [2.36, 1.07, 13.89], [3.17, 10.4, 0.71], [6.03, 1.95, 13.75], [13.47, 14.26, 6.88], [4.36, 6.91, 8.49], [3.07, 12.01, 3.95], [12.2, 5.81, 3.28], [0.04, 13.28, 2.05], [5.66, 9.99, 3.64], [11.63, 10.97, 8.86], [5.45, 12.27, 6.74], [12.21, 5.42, 0.59], [7.56, 7.82, 11.19], [14.31, 9.97, 11.67], [13.02, 1.27, 0.11], [4.31, 14.49, 6.42], [3.87, 8.94, 11.33]], "Sb": [[8.28, 6.2, 8.52], [8.74, 0.46, 5.42], [0.65, 7.79, 8.83], [1.3, 7.45, 0.38], [9.23, 7.83, 2.27], [12.55, 5.64, 6.34], [2.24, 7.66, 4.52], [11.89, 9.31, 14.37], [0.01, 12.52, 12.68], [9.11, 0.14, 12.74], [2.58, 5.43, 11.64], [4.82, 14.12, 10.7], [8.87, 3.58, 7.55], [7.63, 1.81, 1.95], [5.94, 3.55, 7.96], [10.01, 3.03, 10.18], [14.46, 4.47, 12.24], [4.74, 4.46, 2.0], [8.08, 11.65, 6.63], [11.16, 2.09, 5.16]], "Te": [[2.69, 12.54, 13.45], [14.52, 3.77, 6.0], [8.08, 9.74, 4.43], [7.08, 8.33, 13.73], [0.83, 5.93, 2.83], [11.83, 8.49, 3.15], [11.52, 3.33, 13.65], [10.16, 6.91, 14.21], [4.96, 12.12, 2.04], [8.53, 13.49, 3.03], [14.14, 8.01, 6.14], [9.64, 11.04, 0.25], [5.3, 10.34, 13.07], [3.16, 3.11, 4.76], [3.12, 0.65, 8.59], [4.55, 1.6, 1.58], [4.6, 7.93, 2.49], [9.47, 5.41, 3.61], [13.32, 1.77, 8.49], [6.56, 13.85, 13.6], [7.24, 4.61, 0.88], [14.53, 0.9, 12.42], [10.73, 2.19, 2.36], [2.31, 5.15, 8.25], [3.98, 2.04, 11.88], [1.0, 12.66, 6.59], [0.07, 2.69, 1.75], [12.64, 5.27, 9.31], [1.07, 10.8, 2.81], [14.34, 10.7, 9.11]]}}, "density": {"method": "The volume that VASP's r²SCAN+rVV10 gave after the learned potential's quench.", "known_error": "It was about 4% under the measured density in 32 chalcogenide glasses and films.", "g_per_cm3": 5.34}, "thermal_conductivity": {"method": "Calculated by the harmonic theory of Allen and Feldman, in r²SCAN+rVV10 without spin, by our plane-wave PAW DFT code. That relaxed the cell's atoms again at its volume, to 0.003 eV/Å, and found its force constants by perturbation theory, at 300 eV and Γ. They were interpolated to 4×4×4 wavevectors, with the long-ranged forces of the Born charges. A mode's diffusivity sums its couplings to the others by the heat flux, and we gave that sum's delta function a Gaussian's standard deviation of 0.35 meV, which is four spacings of the lower half of the modes. The modes have Bose–Einstein statistics, and the structure is frozen at every temperature. Anharmonicity, the long free paths of sound waves, any electrons' heat and a film's interfaces are left out.", "known_error": "It usually reads low, and it failed its check on changes. For about 35 chalcogenide glasses and films at room temperature, it gave a median of about 0.75 of the measured value, and 0.6 to 1.15 for eight in ten. Most bulk selenides read about 0.7, as did Ge₂Sb₂Te₅, the best-measured film, while one laboratory's films and two Te-rich glasses mostly read high. It followed the changes among bulk Ge–Ga–Se glasses, but among like tellurides it did worse than assuming none. Other temperatures are unchecked, and many such glasses soften or crystallise below 600 K.", "at_300_k_w_per_m_k": 0.146, "along_x_y_and_z_at_300_k_w_per_m_k": [0.14, 0.148, 0.15], "by_temperature_w_per_m_k": {"100 K": 0.136, "150 K": 0.142, "200 K": 0.144, "250 K": 0.146, "300 K": 0.146, "400 K": 0.147, "500 K": 0.147, "600 K": 0.147}}, "dielectric_response": {"method": "Perturbation theory in r²SCAN+rVV10 by our DFT code, on one shifted k-point, with the ions' part from the harmonic modes at Γ. One soft mode can dominate that part in a cell.", "known_error": "These weren't checked against measurements, and defect levels in a quenched cell's gap can inflate them. In 99 chalcogenide cells the electronic constant was a median 6% above that of a method in VASP, and the static one 9%. In this cell, the program warned that the k-points may be too few for this response.", "electronic_dielectric_constant": 21.3, "static_dielectric_constant": 37.4, "mean_born_charges_e": {"As": -0.61, "Ge": 1.82, "Sb": 2.15, "Te": -2.04}}, "run_times": ["r²SCAN+rVV10 relaxation, perturbation theory with a field and Allen–Feldman sums in our DFT code (100 atoms): 1,037 s on 16 vCPUs (AMD EPYC)."]}